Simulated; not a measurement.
{"formula": "ScCu2Zn2Ga2", "space_group": "C2/m", "property": "relaxed structure and formation energy", "method": {"name": "r²SCAN", "program": "dft", "known_error": "On alloys and other crystals with few anions or none in our tests, it missed measured formation enthalpies by 0.05 eV per atom and volumes by 1.5% on average. Its competing phases and elements may have used any of our builds. Put on one zero, their energies agreed within 0.13 meV per atom in nine of ten, but about one magnetic run in fifty ended in another state."}, "notes": ["DFT took every step of the relaxation. No distortion of lower symmetry was looked for, except any that an order of spins or orbitals brings, so the crystal may be unstable against one.", "The hull is built from a list of measured and predicted phases of these elements, in the same method. Most of those were relaxed by a learned potential and then loosely by DFT, which in a few left the potential's cell as it was.", "In our tests the cohesive energies of 22 transition metals missed by 0.4 eV per atom on average, and a compound carries its elements' errors in proportion.", "The states at the Fermi level are averaged over about 0.1 eV.", "The formation energy is relative to hcp Sc (ferromagnetic in r²SCAN, unlike the real metal; the moments lower that metal by about 40 meV per Sc atom), fcc Cu, hcp Zn and α-Ga.", "Our list of phases has no other structure of this formula, so none was compared."], "caution": "Some of these results are doubtful; see the notes after them.", "values": {"formation_energy_eV_per_atom": -0.249, "energy_above_hull_meV_per_atom": 101, "cohesive_energy_eV_per_atom": 3.17, "band_gap_eV": 0.0, "states_at_fermi_level_per_eV_per_atom": 0.27, "unenhanced_sommerfeld_coefficient_mJ_per_K2_per_mol_of_atoms": 0.64, "density_g_per_cm3": 6.95, "volume_Å3_per_atom": 15.09, "magnetic_order": "none", "dimensions_of_bonding": 3, "is_polar": false, "nearest_neighbours_Å": {"Cu–Cu": 2.44, "Cu–Zn": 2.49, "Zn–Ga": 2.52, "Sc–Ga": 2.84}, "neighbours": {"Sc": "6 Ga (4 at 2.84 and 2 at 2.95 Å), 2 Cu at 2.88 Å and 4 Zn at 3.12 Å", "Cu": "3 Cu (1 at 2.44 and 2 at 2.85 Å), 5 Zn (1 at 2.49, 2 at 2.61 and 2 at 2.82 Å), 3 Ga (1 at 2.57 and 2 at 2.60 Å) and 1 Sc at 2.88 Å", "Zn": "5 Cu (1 at 2.49, 2 at 2.61 and 2 at 2.82 Å), 3 Ga (2 at 2.52 and 1 at 2.53 Å), 1 Zn at 2.74 Å and 2 Sc at 3.12 Å", "Ga": "3 Zn (2 at 2.52 and 1 at 2.53 Å), 3 Cu (1 at 2.57 and 2 at 2.60 Å) and 3 Sc (2 at 2.84 and 1 at 2.95 Å)"}, "shortest_distances_of_other_pairs_Å": {"Ga–Ga": 3.81}, "lowest_mixture_of_other_formulas": [{"formula": "ScCu6Ga6", "space_group": "Immm", "share_of_atoms": 0.351, "formation_energy_eV_per_atom": -0.277, "structure_is_from": "Alexandria"}, {"formula": "Cu5Zn8", "space_group": "I-43m", "share_of_atoms": 0.301, "formation_energy_eV_per_atom": -0.126, "structure_is_from": "the Materials Project"}, {"formula": "ScZnGa", "space_group": "P6_3mc", "share_of_atoms": 0.301, "formation_energy_eV_per_atom": -0.617, "structure_is_from": "our own calculations"}, {"formula": "Sc2CuGa3", "space_group": "P3m1", "share_of_atoms": 0.046, "formation_energy_eV_per_atom": -0.629, "structure_is_by_analogy": true}], "energy_above_that_mixture_meV_per_atom": 101}, "structure": {"cell": {"a": 7.716, "b": 4.008, "c": 6.983, "beta": 101.97}, "sites": [["Sc", "2a", 0, 0, 0], ["Cu", "4i", 0.1252, 0, 0.4183], ["Zn", "4i", 0.412, 0, 0.3086], ["Ga", "4i", 0.2868, 0, 0.7797]], "relaxed_in": "r²SCAN", "before_relaxation": {"source": "a calculated one from the Alexandria database", "space_group": "C2/m", "cell": {"a": 7.915, "b": 4.063, "c": 6.908, "beta": 101.19}, "sites": [["Sc", "2a", 0, 0, 0], ["Cu", "4i", 0.1266, 0, 0.4207], ["Zn", "4i", 0.4106, 0, 0.3049], ["Ga", "4i", 0.29, 0, 0.7869]]}}, "notes_on_the_results": {"notes": ["Started from a learned potential's guess instead, DFT relaxes the crystal into another form, which isn't clearly lower.", "No lower state came from starting with parallel or opposed spins."]}, "run_times": {"relaxation_and_ground_state": ["The learned potential PET-MAD, first guess at the structure, which DFT may not use (7 atoms): 15 s on 4 vCPUs (Intel Xeon).", "r²SCAN single point, 14 runs (7 atoms): from 7 s (100 k-points, spin-polarised) to 16 s (288 k-points, spin-polarised, light settings) on 4 vCPUs, summing to 2.3 min.", "r²SCAN single point, 9 runs: from 9 s (14 atoms, 160 k-points, spin-polarised, light settings) to 17 s (14 atoms, 200 k-points, spin-polarised, light settings) on 16 vCPUs (AMD EPYC), summing to 1.8 min.", "r²SCAN relaxation, 4 runs (7 atoms): from 12 s (384 k-points, 7 steps) to 22 s (864 k-points, 6 steps) on 16 vCPUs (AMD EPYC), summing to 69 s.", "r²SCAN relaxation (7 atoms, 147 k-points, 5 steps): 15 s on 4 vCPUs (Intel Xeon).", "r²SCAN single point with band energies (7 atoms, 420 k-points, bands at 554 k-points): 10 s on 16 vCPUs (AMD EPYC).", "Together these used 61 vCPU-minutes."]}}